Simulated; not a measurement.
{"material": "YS on ZnO(0001)", "family": "contacts to zinc oxide and gallium oxide", "design": {"semiconductor": "ZnO", "face": "(0001)", "contact": "YS"}, "name": "YS on ZnO(0001)", "semiconductor": "ZnO", "semiconductor_face": "(0001)", "contact": "YS", "contact_structure": "relaxed from COD 1539528", "contact_space_group": "Fm-3m", "spin": "none, so any magnetic order is left out", "terminating_element": null, "segregated_element": null, "method": "Periodic cells of alternating semiconductor and contact, each with two interfaces and its own orientation of the contact, which takes the strain. The learned potential PET-MAD chose each cell's endings and arrangement. Our DFT code then relaxed all but the semiconductor's middle in r²SCAN (PAW, 480 eV). A barrier joins r²SCAN's Fermi level to the bulk's HSE06 band edges through the electrostatic potential in that middle, with spin–orbit coupling in the valence edge. It is the named face's, and the interface energy is the mean of that face's and the opposite one's. The interface energy is against the bulk semiconductor and the strained contact, whose strain energy is the learned potential's, at the chemical potentials given, which are in the middle of any range that is left free, and against the pure element for any added atoms. That with no reservoir has each cell at the potentials that favour it least, of those that the two crystals allow. A relaxation has settled once its forces are under 0.12 eV/Å and the next step promises under 0.03 eV, or once they are under 0.35 eV/Å and two steps have gained under 0.03 eV.", "check_against_measurements": {"summary": "This method failed its comparison with measurements on such contacts. Against published electron barriers of 28 contacts on ZnO and β-Ga₂O₃, it was 0.57 eV off (root mean square), and 0.28 eV too low on average. The difference between two contacts was 0.75 eV off, which is worse than the 0.25 eV of predicting none, as it makes barriers vary with the metal far more than measured ones do. Compounds and interface energies are unchecked. That comparison came before the search was made to favour stoichiometric faces, and a rerun of most of its cases was still worse than predicting none. The calculated gaps of ZnO and β-Ga₂O₃ are only 2.50 and 4.19 eV, against a measured 3.35 (as quoted in Allen's thesis, University of Canterbury, 2008) and 4.88 (as quoted by Mock et al., Physical Review B 96, 245205, 2017), so hole barriers are probably too low. So these values are this method's, and aren't known to be a real contact's.", "properties": {}}, "notes": ["on this polar face the barrier is rough, as the potential's slope in the semiconductor's middle is followed in a straight line to the face", "every interface is clean and at 0 K; the search lets the outer 3 to 4 Å of each crystal mix, which for a reactive metal can take up most or all of the contact, as that may be only 11 Å thick", "the search is short and can miss the lowest arrangement, and the barriers have no image lowering or band bending", "the k-mesh is shifted to leave out the zone's centre, so states at a band's very edge aren't sampled; a negative barrier means that the Fermi level lies in the band, and its size is rough", "VASP supplied the band edges' small steps from the k-mesh to the true extrema, and the spin–orbit shift", "in choosing the cells, any more or less O than a stoichiometric face has was priced at whichever end of the semiconductor's range of chemical potentials favours it least", "the search could add or remove outer atoms, so the element that meets the contact needn't be the one that usually ends this face"], "caution": "Some of these results are doubtful; see the notes after them.", "electron_barrier_eV": -0.89, "hole_barrier_eV": 3.39, "hse06_band_gap_eV": 2.5, "interface_energy_J_per_m2": -3.81, "interface_energy_with_no_reservoir_J_per_m2": 0.0, "values_are": "means over the cells", "cells_without_a_result": 0, "barrier_standard_error_eV": 0.27, "barrier_standard_error_is": "from the 0.27 eV by which such a contact's cells usually scatter", "chemical_potentials_against_the_elements_eV": {"Zn": -1.64, "O": -1.64, "Y": -2.28, "S": -2.28}, "cells": [{"contact_face": "(111)", "contact_strains_percent": [-4.3, -4.3], "area_angstrom2": 36.3, "formula": "O37S13Y17Zn32", "electron_barrier_eV": -0.89, "hole_barrier_eV": 3.39, "interface_energy_J_per_m2": -3.81, "rough_electron_barrier_at_the_opposite_face_eV": 0.41, "depth_of_the_deepest_atom_whose_bonding_differs_from_the_bulks_angstrom": 5.5, "k_mesh": [6, 6, 1], "largest_force_eV_per_angstrom": 0.051, "relaxation_settled": true, "thickest_mixed_layer_angstrom": 2.3, "contact_atoms": 30, "contact_atoms_over_3.6_angstrom_from_the_semiconductors": 15, "structure_from_the_learned_potential": {"lattice_angstrom": [[6.478, 0.0, 0.0], [-3.239, 5.61, 0.0], [-2.36, 2.274, 42.764]], "species": ["S", "S", "S", "Y", "O", "O", "O", "Y", "Y", "S", "O", "O", "Zn", "Zn", "Zn", "Zn", "O", "O", "O", "O", "Zn", "Zn", "Zn", "Zn", "O", "O", "O", "O", "Zn", "Zn", "Zn", "Zn", "O", "O", "O", "O", "Zn", "Zn", "Zn", "Zn", "O", "O", "O", "O", "Zn", "Zn", "Zn", "Zn", "O", "O", "O", "O", "Zn", "Zn", "Zn", "Zn", "O", "O", "O", "O", "Zn", "Zn", "Zn", "Zn", "Zn", "Zn", "Zn", "Zn", "O", "O", "O", "O", "Y", "Y", "Y", "O", "O", "O", "O", "Y", "Y", "S", "S", "S", "Y", "Y", "Y", "S", "S", "S", "Y", "Y", "Y", "S", "S", "S", "Y", "Y", "Y"], "cartesian_positions_angstrom": [[0.267, 4.233, -15.978], [3.437, 2.403, -15.976], [0.232, 0.504, -15.927], [2.4, 4.256, -13.838], [4.448, 0.496, -13.462], [-1.88, 4.143, -13.442], [1.342, 2.435, -13.198], [2.339, 0.43, -12.889], [-0.894, 2.284, -12.867], [6.421, 0.041, -11.176], [3.128, 0.046, -10.814], [4.89, 2.716, -10.765], [1.432, 4.397, -10.186], [3.121, 1.966, -10.1], [-1.595, 4.558, -10.092], [0.303, 2.142, -10.017], [1.598, 4.694, -8.185], [-1.623, 4.655, -8.147], [3.244, 1.881, -8.131], [0.017, 1.869, -8.091], [3.217, 5.599, -7.543], [3.234, 0.009, -7.526], [4.866, 2.784, -7.495], [1.637, 2.84, -7.484], [-0.002, -0.004, -5.552], [4.859, 2.804, -5.522], [-0.005, 5.612, -5.545], [1.623, 2.813, -5.519], [1.616, 4.687, -4.909], [3.24, 1.866, -4.908], [-1.624, 4.677, -4.915], [0.002, 1.861, -4.916], [1.619, 4.675, -2.929], [3.239, 1.87, -2.929], [-1.619, 4.675, -2.929], [0.0, 1.87, -2.929], [0.0, 0.0, -2.296], [4.858, 2.805, -2.296], [0.0, 5.61, -2.296], [1.619, 2.805, -2.296], [0.0, 0.0, -0.316], [4.858, 2.805, -0.316], [0.0, 5.61, -0.316], [1.619, 2.805, -0.316], [1.619, 4.675, 0.316], [3.239, 1.87, 0.316], [-1.619, 4.675, 0.316], [0.0, 1.87, 0.316], [1.619, 4.675, 2.296], [3.239, 1.87, 2.296], [-1.619, 4.675, 2.296], [0.0, 1.87, 2.296], [0.0, 0.0, 2.929], [4.858, 2.805, 2.929], [0.0, 5.61, 2.929], [1.619, 2.805, 2.929], [-0.035, 0.012, 4.954], [4.838, 2.812, 4.955], [0.001, 5.614, 4.904], [1.662, 2.81, 4.938], [1.555, 4.689, 5.786], [3.216, 1.859, 5.797], [-1.625, 4.701, 5.258], [0.024, 1.903, 5.258], [0.653, 6.815, 8.068], [1.942, 4.36, 8.142], [2.781, 3.058, 10.008], [1.319, 5.826, 10.243], [-0.128, 4.809, 10.882], [1.677, 2.092, 11.35], [4.025, 3.455, 11.424], [2.44, 6.271, 11.758], [6.17, 2.885, 11.872], [4.606, 5.607, 11.889], [2.861, 2.788, 13.205], [0.89, 3.796, 13.628], [-0.486, 6.203, 13.676], [5.026, 2.452, 13.856], [3.636, 4.809, 13.884], [1.741, 5.878, 13.856], [5.494, 4.323, 14.901], [1.111, 4.687, 16.836], [4.363, 6.487, 16.877], [4.332, 2.778, 16.952], [6.539, 2.76, 18.432], [3.26, 4.669, 18.466], [0.01, 6.52, 18.474], [2.19, 6.537, 20.17], [2.188, 2.791, 20.175], [5.434, 4.637, 20.163], [1.11, 4.658, 21.849], [4.354, 6.517, 21.842], [4.348, 2.786, 21.851], [6.518, 2.776, 23.538], [3.261, 4.658, 23.541], [0.035, 6.532, 23.552], [2.203, 6.526, 25.286], [2.189, 2.796, 25.289], [5.421, 4.637, 25.25]]}, "structure_relaxed_in_r2scan": {"lattice_angstrom": [[6.478, 0.0, 0.0], [-3.239, 5.61, 0.0], [-2.367, 2.288, 42.811]], "species": ["S", "S", "S", "Y", "O", "O", "O", "Y", "Y", "S", "O", "O", "Zn", "Zn", "Zn", "Zn", "O", "O", "O", "O", "Zn", "Zn", "Zn", "Zn", "O", "O", "O", "O", "Zn", "Zn", "Zn", "Zn", "O", "O", "O", "O", "Zn", "Zn", "Zn", "Zn", "O", "O", "O", "O", "Zn", "Zn", "Zn", "Zn", "O", "O", "O", "O", "Zn", "Zn", "Zn", "Zn", "O", "O", "O", "O", "Zn", "Zn", "Zn", "Zn", "Zn", "Zn", "Zn", "Zn", "O", "O", "O", "O", "Y", "Y", "Y", "O", "O", "O", "O", "Y", "Y", "S", "S", "S", "Y", "Y", "Y", "S", "S", "S", "Y", "Y", "Y", "S", "S", "S", "Y", "Y", "Y"], "cartesian_positions_angstrom": [[0.262, 4.22, -15.954], [3.434, 2.393, -15.95], [0.229, 0.489, -15.908], [2.393, 4.247, -13.833], [4.436, 0.476, -13.446], [-1.898, 4.124, -13.422], [1.345, 2.43, -13.193], [2.331, 0.415, -12.928], [-0.903, 2.272, -12.898], [6.408, 0.054, -11.154], [3.122, 0.058, -10.832], [4.905, 2.722, -10.778], [1.418, 4.415, -10.18], [3.191, 1.925, -10.091], [-1.6, 4.567, -10.104], [0.298, 2.153, -10.022], [1.598, 4.698, -8.169], [-1.622, 4.656, -8.148], [3.246, 1.88, -8.124], [0.02, 1.874, -8.082], [3.223, 5.602, -7.546], [3.23, 0.005, -7.518], [4.871, 2.791, -7.491], [1.639, 2.843, -7.49], [-0.003, -0.001, -5.55], [4.859, 2.806, -5.516], [-0.008, 5.613, -5.536], [1.624, 2.815, -5.517], [1.616, 4.689, -4.909], [3.238, 1.871, -4.906], [-1.628, 4.68, -4.911], [0.005, 1.865, -4.915], [1.619, 4.675, -2.929], [3.239, 1.87, -2.929], [-1.619, 4.675, -2.929], [0.0, 1.87, -2.929], [0.0, 0.0, -2.296], [4.858, 2.805, -2.296], [0.0, 5.61, -2.296], [1.619, 2.805, -2.296], [0.0, 0.0, -0.316], [4.858, 2.805, -0.316], [0.0, 5.61, -0.316], [1.619, 2.805, -0.316], [1.619, 4.675, 0.316], [3.239, 1.87, 0.316], [-1.619, 4.675, 0.316], [0.0, 1.87, 0.316], [1.619, 4.675, 2.296], [3.239, 1.87, 2.296], [-1.619, 4.675, 2.296], [0.0, 1.87, 2.296], [0.0, 0.0, 2.929], [4.858, 2.805, 2.929], [0.0, 5.61, 2.929], [1.619, 2.805, 2.929], [-0.042, 0.017, 4.953], [4.86, 2.835, 4.917], [0.019, 5.621, 4.896], [1.681, 2.804, 4.931], [1.542, 4.68, 5.834], [3.251, 1.884, 5.822], [-1.617, 4.722, 5.232], [0.027, 1.915, 5.243], [0.847, 6.77, 7.995], [1.896, 4.283, 8.199], [2.684, 3.091, 10.11], [1.307, 5.756, 10.24], [-0.151, 4.778, 10.944], [1.646, 2.042, 11.432], [3.994, 3.409, 11.488], [2.402, 6.217, 11.805], [6.134, 2.831, 11.9], [4.572, 5.558, 11.936], [2.83, 2.733, 13.273], [0.854, 3.745, 13.683], [-0.518, 6.147, 13.741], [5.0, 2.401, 13.91], [3.608, 4.758, 13.949], [1.712, 5.825, 13.877], [5.476, 4.269, 14.941], [1.071, 4.656, 16.926], [4.336, 6.465, 16.969], [4.313, 2.761, 17.04], [6.512, 2.732, 18.513], [3.222, 4.644, 18.523], [-0.01, 6.499, 18.536], [2.16, 6.505, 20.227], [2.164, 2.765, 20.224], [5.401, 4.614, 20.218], [1.099, 4.647, 21.929], [4.333, 6.512, 21.923], [4.32, 2.774, 21.928], [6.504, 2.782, 23.623], [3.253, 4.658, 23.633], [0.023, 6.54, 23.641], [2.197, 6.526, 25.343], [2.173, 2.806, 25.356], [5.411, 4.643, 25.309]]}}], "notes_on_the_results": {"notes": ["in cell 1 one or more of the contact's atoms have at least four O neighbours, as in their oxide, which the mixed layer's thickness can miss; the barrier is that of this reacted interface", "in cell 1 the two interfaces together hold much more O than the semiconductor's formula gives, as the search could add and remove atoms; a real contact with less O to draw on could have another barrier", "at electron barriers under 0.37 eV the Fermi level is inside r²SCAN's own conduction band, whose electrons may hold the barrier up", "in its cell the two crystals have mixed, so the interface isn't abrupt: the barrier there is that of the mixed layer found, and not of the contact's own crystal and face, and the interface energy includes the heat of that reaction, as far as this thin cell and short search let it go", "the search could add or remove atoms at the chemical potentials given, as if from a reservoir, and the interface energy includes what that gained; had the two crystals been their only source, with pure elements left over, the same cells would give 0.00 J/m², or less if those elements reacted in turn"]}, "run_times": ["structure search with the learned potential PET-MAD, 2 runs (99 to 116 atoms): 413 to 578 s each on 16 vCPUs (AMD EPYC).", "r²SCAN relaxation in our DFT code (99 atoms): 111 s on 16 vCPUs (Intel Xeon).", "r²SCAN single point in our DFT code (99 atoms): 748 s on 16 vCPUs (Intel Xeon)."]}